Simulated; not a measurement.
{"formula": "C16H13N3S", "space_group": "P-1", "property": "Bader charges", "method": {"name": "r²SCAN+rVV10, with Bader's analysis of the density", "program": "our DFT code", "known_error": "In our tests on over 100 crystals, our DFT code's and VASP's mean charges of an element differed by 0.01 e in the median, and by about 0.3 e at most, in perchlorates, where our DFT code's match a calculation with all the electrons."}, "notes": ["Sites are numbered by element in the order of the structure's list, and are given only where an element's atoms differ by 0.05 e or more.", "A Bader charge is not an oxidation state: in a salt it's usually smaller, and in an alloy it also counts how the atoms share the space.", "Our own script averages the atoms' charges, and gives any maximum of the density on a bond between two like atoms of a non-metal or metalloid to those atoms.", "The remaining notes are on the crystal's structure and ground state.", "In a crystal of molecules, the gap in r²SCAN+rVV10 was typically 35 to 45% narrower than by G₀W₀ in our tests."], "structure": {"cell": {"a": 8.438, "b": 8.98, "c": 10.701, "alpha": 60.58, "beta": 67.41, "gamma": 82.88}, "sites": [["C", "2i", 0.0231, 0.3305, 0.3328], ["C", "2i", 0.0404, 0.1974, 0.5886], ["C", "2i", 0.0681, 0.4692, 0.1807], ["C", "2i", 0.1073, 0.3156, 0.4295], ["C", "2i", 0.1149, 0.8997, 0.352], ["C", "2i", 0.1239, 0.7791, 0.6117], ["C", "2i", 0.1345, 0.1666, 0.692], ["C", "2i", 0.1934, 0.8913, 0.4496], ["C", "2i", 0.2682, 0.4252, 0.3572], ["C", "2i", 0.2438, 0.9189, 0.0594], ["C", "2i", 0.2953, 0.5194, 0.4203], ["C", "2i", 0.3537, 0.9825, 0.3877], ["C", "2i", 0.3982, 0.4347, 0.2232], ["C", "2i", 0.4486, 0.6192, 0.3522], ["C", "2i", 0.4224, 0.3745, 0.7793], ["C", "2i", 0.4485, 0.4664, 0.844], ["H", "2i", 0.0951, 0.2471, 0.7476], ["H", "2i", 0.1085, 0.033, 0.7832], ["H", "2i", 0.1446, 0.6942, 0.8213], ["H", "2i", 0.1303, 0.9137, 0.0365], ["H", "2i", 0.1958, 0.5149, 0.5231], ["H", "2i", 0.2729, 0.1918, 0.6271], ["H", "2i", 0.3073, 0.8429, 0.6651], ["H", "2i", 0.2739, 0.7899, 0.129], ["H", "2i", 0.3538, 0.9817, 0.9505], ["H", "2i", 0.3005, 0.3009, 0.8303], ["H", "2i", 0.3818, 0.3587, 0.1751], ["H", "2i", 0.3471, 0.4648, 0.9445], ["H", "2i", 0.4683, 0.6894, 0.4039], ["N", "2i", 0.0908, 0.5842, 0.0583], ["N", "2i", 0.1981, 0.77, 0.705], ["N", "2i", 0.4876, 0.0478, 0.3467], ["S", "2i", 0.2203, 0.0458, 0.1543]], "relaxed_in": "r²SCAN+rVV10", "starting_structure": "a measured one from the Crystallography Open Database"}, "values": {"mean_charges_e": {"C": 0.14, "H": 0.12, "N": -1.3, "S": 0.09}, "charges_of_unlike_sites_e": {"C1": 0.1, "C2": 0.04, "C3": 0.9, "C4": 0.01, "C5": -0.14, "C6": 0.62, "C7": -0.01, "C8": 0.12, "C9": -0.02, "C10": -0.13, "C11": -0.04, "C12": 0.91, "C13": -0.03, "C14": -0.03, "C15": -0.04, "C16": -0.03, "H1": 0.02, "H2": 0.04, "H3": 0.49, "H4": 0.05, "H5": 0.05, "H6": 0.04, "H7": 0.5, "H8": 0.08, "H9": 0.08, "H10": 0.05, "H11": 0.06, "H12": 0.07, "H13": 0.05}, "mean_basin_volumes_Å3": {"C": 9.9, "H": 5.9, "N": 20.1, "S": 26.2}}, "ground_state": {"method": "r²SCAN+rVV10", "program": "our DFT code", "energy_above_hull_meV_per_atom": 222, "magnetic_order": "none"}, "notes_on_the_results": {"notes": ["The remaining notes are on the crystal's structure and ground state.", "Its volume ends 6% smaller than in the measured structure from which it began. The calculation leaves out thermal and zero-point expansion."]}, "run_times": {"this_property": ["Our DFT code, r²SCAN+rVV10 single point with Bader charges (66 atoms, 80 k-points): 38 s on 16 vCPUs (AMD EPYC)."]}}